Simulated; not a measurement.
{"formula": "CuFeIrS4", "space_group": "Imma", "property": "orbital make-up of the electronic states", "method": {"name": "r²SCAN, with Löwdin's projections of the states", "program": "our DFT code", "known_error": "In our tests on 61 crystals, our DFT code and VASP agreed within 0.05 eV on a centre and 1 point on a share nine times in ten, but another choice of orbitals often changes a share by 10 to 60% of itself, and typically moves a centre by 0.1 eV, or by 0.3 for an early metal's d and 0.7 for a metal's p."}, "notes": ["Our DFT code projects the states on free atoms' orbitals, made orthogonal by Löwdin's method, and our own script averages over energy, so counts and shares are approximate.", "A shell's centre is the mean energy of the middle 80% of its filled states, over all its element's atoms, and its marks are the means around their 10% and 90% points. Its count includes its share of the bonds, so a formally empty shell has one too.", "Energies are from the Fermi level, and states are counted down to −12 eV, or −17 for S 3p. A shell may have gaps between its marks, so its centre is a mean and needn't be a level. Weight in a distant band can pull a mark far out, and the centre too.", "Densities of states are of both spins, and are converged to about 5%, except beside narrow peaks and in dips. Those at the Fermi level are averaged over about 0.1 eV, so beside a steep edge they take in its tail.", "The rest of the states lies in shells that aren't named, such as most elements' outer s, or in no orbital, as between the atoms. Most metals' empty p shells aren't projected on, so their neighbours' counts and shares take in part of that weight.", "These states are calculated without spin–orbit coupling, which would split Ir 5d.", "The remaining notes are on the crystal's structure and ground state.", "Without a U, r²SCAN can turn an insulating sulfide or selenide with moments into a metal, as r²SCAN did GaV₄S₈ in our tests, though most such metals had no gap in HSE06 either.", "r²SCAN can give a metal moments that are too large, or that the real one lacks, and can choose the wrong order."], "values": {"filled_shells": {"Cu 3d": {"electrons_per_atom": 9.6, "centre_eV": -2.48, "lower_mark_eV": -4.4, "upper_mark_eV": -1.2}, "Fe 3d": {"electrons_per_atom": 6.4, "centre_eV": -3.0, "lower_mark_eV": -5.2, "upper_mark_eV": -0.7}, "Ir 5d": {"electrons_per_atom": 7.5, "centre_eV": -3.09, "lower_mark_eV": -6.1, "upper_mark_eV": -0.7}, "S 3p": {"electrons_per_atom": 4.6, "centre_eV": -4.27, "lower_mark_eV": -6.6, "upper_mark_eV": -1.1}}, "states_at_the_fermi_level_per_eV_per_atom": 0.19, "mean_states_per_eV_per_atom_in_ranges_from_the_fermi_level": {"−1.5 to 0 eV": 0.71, "−0.3 to 0 eV": 0.55, "0 to 0.3 eV": 0.17, "0 to 1.5 eV": 0.4}, "shares_at_the_fermi_level_percent": {"S 3p": 48, "Fe 3d": 18, "Ir 5d": 17, "Cu 3d": 13, "the rest": 4}, "states_at_the_fermi_level_per_eV_per_atom_of_its_element": {"Cu 3d": 0.17, "Fe 3d": 0.25, "Ir 5d": 0.23, "S 3p": 0.16}}, "structure": {"cell": {"a": 6.739, "b": 7.034, "c": 9.733}, "sites": [["Cu", "4e", 0, 0.25, 0.6297], ["Fe", "4c", 0.25, 0.25, 0.25], ["Ir", "4a", 0, 0, 0], ["S", "8h", 0, 0.0207, 0.2422], ["S", "8i", 0.2331, 0.25, 0.0114]], "relaxed_in": "r²SCAN", "starting_structure": "a calculated one, made by putting other elements into a structure from the Materials Project or the Crystallography Open Database and relaxing it with the learned potential PET-OMat"}, "ground_state": {"method": "r²SCAN", "program": "our DFT code", "energy_above_hull_meV_per_atom": 57, "magnetic_order": "antiferromagnetic"}, "notes_on_the_results": {"notes": ["Within 1.5 eV of the Fermi level the density of states, per eV and atom and averaged over about 0.1 eV, is highest (1.10) at the lower end of that range. Within 1.5 eV of the Fermi level it is lowest (0.12) at +1.20 eV."]}, "run_times": {"this_property": ["Our DFT code, r²SCAN single point with density of states (28 atoms, 120 k-points, 700-point k-mesh for the density of states, spin-polarised): 2.3 min on 16 vCPUs (AMD EPYC)."]}}